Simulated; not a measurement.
{"material": "amorphous Nb₀.₆Ta₀.₄O₁.₈₂N₀.₄₅ on InAs", "family": "amorphous insulators on silicon, germanium and other cubic channels", "design": {"channel": "InAs", "host": "Nb", "guest": "Ta", "share": 0.4, "nitrogen": 0.2}, "what": "one periodic stack of amorphous Nb₀.₆Ta₀.₄O₁.₈₂N₀.₄₅ and InAs(001), with two interfaces", "formula": "In48Nb27Ta18As40N23O90", "method": "A stack is periodic, with two abrupt interfaces on InAs(001), and has no native oxide, interlayer, hydrogen or fixed charge. Both of the channel's faces end in In. The insulator has just enough extra anions to take the electrons of the faces' cut bonds. The insulator was melted and quenched between the faces by the learned potential PET-MAD, with every mass set to 25 u, under restraints that keep the channel whole, its back bonds free of anions, the anions apart and the film unpolarised. Then r²SCAN relaxed it for up to about eight steps at one k-point, with the channel's inner planes held, and lined up the two sides by the potentials at their atoms. The insulator's edges are medians over 6 cells of the glass alone, which PET-MAD quenched and r²SCAN relaxed. They are from PBE0 with 1/ε∞ of exact exchange, in one snapshot of PET-MAD's zero-point and 300 K vibrations. The channel's edges are HSE06's at r²SCAN's lattice, with the valence edge raised as spin–orbit coupling raises r²SCAN's. The code is our DFT code, but for the channel's lattice and spin–orbit shift and the glass's ε∞, which are VASP's.", "check_against_measurements": {"summary": "This method failed its check, against internal photoemission from one group on 12 channels and photoemission from seven groups on silicon. Between channels, a change in the insulator's conduction edge over the channel's valence edge was 0.68 eV off (root mean square), where 0.5 was allowed and predicting no change gives 0.70. A change of insulator was 0.69 eV off for electrons, against 0.64, and 0.87 for holes, against 0.92. Without silica, both were about twice as far off as predicting no change. Against internal photoemission, the conduction edges of insulators other than silica lay 0.5 eV too low on silicon, on average, and 0.5 eV too high on germanium. Barriers for holes were 0.7 eV too high on average, and Al₂O₃'s and HfO₂'s on silicon 0.9 to 2.3 eV too high. Nine of the alloy channels weren't compared, SiGe among them. The channel's gap, which the barrier for electrons subtracts, is unchecked, as are the density, the permittivity and the bonds.", "properties": {}}, "caveats": ["The potential feels no long-range field, and it sets where the ions near the interface end up, and so the interface's dipole. Melting eight pairs again in r²SCAN moved their mean barriers by up to 0.7 eV, and the standard errors leave that out.", "A stack has a gap if r²SCAN gives it over 0.3 eV at its one k-point. The others are averaged in, and the mean is unsound if they are the majority.", "By our own rule, a cell is partly crystallised if its cations' strongest Bragg peak is over half a perfect crystal's. Glassy ones have 0.15 to 0.4 of it, and some lie between.", "The hybrid's gaps of these glasses can miss those of real films by about 2 eV either way. Silica's is 9.9 eV against a measured 8.9 (Afanas'ev and Stesmans, 2000)."], "this_stack": {"electron_barrier_ev": 1.573, "hole_barrier_ev": 2.26, "r2scan_gap_at_one_k_point_ev": 0.146}, "mean_of_all_stacks": {"electron_barrier_ev": 1.779, "hole_barrier_ev": 2.054, "percent_with_a_gap": 90.0}, "partly_crystallised": false, "strongest_bragg_peak_of_the_cations": 0.188, "mean_atom_of_the_channel_faces": {"bonds_to_insulator_anions": 2.375, "bonds_to_insulator_cations": 0.188, "bonds_along_the_face": 0.0, "share_with_under_four_bonds": 0.0}, "largest_force_left_ev_angstrom": 0.452, "quench_ps": 13.8, "structure_from_learned_potential": {"lattice_angstrom": [[12.219, 0.0, 0.0], [0.0, 12.219, 0.0], [0.0, 0.0, 33.562]], "sites_fractional": [["In", 0.9883, 0.9833, 0.4559], ["In", 0.247, 0.2812, 0.4558], ["In", 0.9753, 0.4715, 0.4506], ["In", 0.2642, 0.7431, 0.4611], ["In", 0.4892, 0.0112, 0.4641], ["In", 0.7699, 0.2309, 0.4548], ["In", 0.5313, 0.5237, 0.4475], ["In", 0.7392, 0.7817, 0.4448], ["As", 0.1196, 0.3799, 0.4038], ["As", 0.3663, 0.1328, 0.415], ["As", 0.1298, 0.8656, 0.4137], ["As", 0.3739, 0.6237, 0.4066], ["As", 0.6397, 0.3671, 0.4124], ["As", 0.8817, 0.1125, 0.4045], ["As", 0.602, 0.8962, 0.4041], ["As", 0.8687, 0.6293, 0.4128], ["In", 0.9987, 0.246, 0.3619], ["In", 0.2472, 0.9991, 0.3665], ["In", 0.0029, 0.75, 0.3654], ["In", 0.2508, 0.5016, 0.3614], ["In", 0.4987, 0.2486, 0.3664], ["In", 0.7469, 0.9995, 0.3617], ["In", 0.4977, 0.7502, 0.3622], ["In", 0.7514, 0.5009, 0.3639], ["As", 0.125, 0.125, 0.3185], ["As", 0.375, 0.375, 0.3185], ["As", 0.125, 0.625, 0.3185], ["As", 0.375, 0.875, 0.3185], ["As", 0.625, 0.125, 0.3185], ["As", 0.875, 0.375, 0.3185], ["As", 0.625, 0.625, 0.3185], ["As", 0.875, 0.875, 0.3185], ["In", 0.0, 0.0, 0.273], ["In", 0.25, 0.25, 0.273], ["In", 0.0, 0.5, 0.273], ["In", 0.25, 0.75, 0.273], ["In", 0.5, 0.0, 0.273], ["In", 0.75, 0.25, 0.273], ["In", 0.5, 0.5, 0.273], ["In", 0.75, 0.75, 0.273], ["As", 0.125, 0.375, 0.2275], ["As", 0.375, 0.125, 0.2275], ["As", 0.125, 0.875, 0.2275], ["As", 0.375, 0.625, 0.2275], ["As", 0.625, 0.375, 0.2275], ["As", 0.875, 0.125, 0.2275], ["As", 0.625, 0.875, 0.2275], ["As", 0.875, 0.625, 0.2275], ["In", 0.0, 0.25, 0.182], ["In", 0.25, 0.0, 0.182], ["In", 0.0, 0.75, 0.182], ["In", 0.25, 0.5, 0.182], ["In", 0.5, 0.25, 0.182], ["In", 0.75, 0.0, 0.182], ["In", 0.5, 0.75, 0.182], ["In", 0.75, 0.5, 0.182], ["As", 0.125, 0.125, 0.1365], ["As", 0.375, 0.375, 0.1365], ["As", 0.125, 0.625, 0.1365], ["As", 0.375, 0.875, 0.1365], ["As", 0.625, 0.125, 0.1365], ["As", 0.875, 0.375, 0.1365], ["As", 0.625, 0.625, 0.1365], ["As", 0.875, 0.875, 0.1365], ["In", 1.0, 0.0012, 0.0917], ["In", 0.247, 0.2542, 0.09], ["In", 0.0003, 0.5001, 0.09], ["In", 0.2456, 0.7509, 0.0915], ["In", 0.4874, 0.0153, 0.0919], ["In", 0.7453, 0.2546, 0.0922], ["In", 0.4881, 0.5122, 0.0918], ["In", 0.7561, 0.7403, 0.0916], ["As", 0.1253, 0.3814, 0.0397], ["As", 0.359, 0.1255, 0.0413], ["As", 0.1073, 0.8632, 0.0442], ["As", 0.3544, 0.6231, 0.0425], ["As", 0.6131, 0.3779, 0.0494], ["As", 0.872, 0.1279, 0.0441], ["As", 0.6174, 0.876, 0.0538], ["As", 0.8675, 0.6079, 0.0416], ["In", 0.0106, 0.2356, 0.9997], ["In", 0.2361, 0.9674, 0.996], ["In", 0.9749, 0.7449, 0.9957], ["In", 0.2583, 0.4735, 0.9839], ["In", 0.4717, 0.2807, 0.0024], ["In", 0.7707, 0.9639, 0.0121], ["In", 0.479, 0.7709, 0.0091], ["In", 0.7097, 0.5068, 0.9985], ["Nb", 0.3955, 0.4903, 0.5235], ["N", 0.7228, 0.5475, 0.84], ["Ta", 0.9252, 0.012, 0.5936], ["Ta", 0.7489, 0.4052, 0.7161], ["O", 0.2023, 0.865, 0.9437], ["Nb", 0.8244, 0.2587, 0.7977], ["O", 0.8251, 0.9337, 0.5592], ["O", 0.5283, 0.9809, 0.6603], ["N", 0.6101, 0.8945, 0.5072], ["Nb", 0.4085, 0.4848, 0.7779], ["Ta", 0.1623, 0.3161, 0.7616], ["Nb", 0.5999, 0.846, 0.6553], ["Nb", 0.635, 0.123, 0.7448], ["O", 0.2721, 0.7296, 0.6987], ["Nb", 0.6219, 0.9764, 0.8244], ["O", 0.1383, 0.1165, 0.978], ["O", 0.7115, 0.8482, 0.6913], ["O", 0.0282, 0.82, 0.8934], ["O", 0.4652, 0.4413, 0.5804], ["O", 0.1757, 0.7669, 0.5987], ["O", 0.3777, 0.6235, 0.4974], ["O", 0.2128, 0.2277, 0.8067], ["O", 0.2292, 0.1852, 0.568], ["O", 0.8393, 0.1435, 0.6112], ["Ta", 0.4624, 0.1331, 0.6533], ["Nb", 0.0479, 0.0283, 0.7551], ["O", 0.658, 0.3995, 0.6712], ["O", 0.0685, 0.3516, 0.7164], ["Nb", 0.368, 0.8698, 0.8451], ["O", 0.9133, 0.9272, 0.756], ["N", 0.3005, 0.363, 0.7431], ["O", 0.344, 0.1698, 0.6841], ["N", 0.7479, 0.6697, 0.5455], ["O", 0.3679, 0.3953, 0.482], ["O", 0.0614, 0.6266, 0.6635], ["O", 0.0811, 0.6734, 0.9535], ["O", 0.9626, 0.7617, 0.5626], ["N", 0.5144, 0.6889, 0.5551], ["N", 0.9175, 0.7759, 0.7081], ["Nb", 0.5902, 0.3848, 0.6193], ["N", 0.4288, 0.5974, 0.7362], ["Nb", 0.1209, 0.4506, 0.5377], ["O", 0.0573, 0.1365, 0.4776], ["Ta", 0.7251, 0.0026, 0.5088], ["O", 0.5581, 0.1613, 0.9544], ["N", 0.6634, 0.644, 0.962], ["O", 0.7038, 0.3721, 0.9555], ["Ta", 0.3197, 0.0661, 0.5581], ["O", 0.7899, 0.7824, 0.8964], ["Nb", 0.9837, 0.229, 0.7009], ["Ta", 0.1775, 0.1059, 0.8374], ["Ta", 0.6557, 0.2574, 0.9258], ["O", 0.1364, 0.3182, 0.502], ["Nb", 0.0924, 0.2336, 0.5954], ["N", 0.0248, 0.3403, 0.5633], ["O", 0.1719, 0.7484, 0.5127], ["O", 0.8711, 0.9434, 0.6433], ["O", 0.6544, 0.0953, 0.4708], ["O", 0.7425, 0.0512, 0.7119], ["N", 0.2703, 0.4637, 0.5578], ["O", 0.6931, 0.5178, 0.7503], ["O", 0.2892, 0.7705, 0.8756], ["N", 0.5207, 0.8656, 0.8351], ["O", 0.9211, 0.018, 0.8898], ["N", 0.0098, 0.1303, 0.5639], ["Nb", 0.6215, 0.5825, 0.5579], ["Nb", 0.221, 0.7954, 0.7493], ["Nb", 0.3346, 0.4197, 0.6174], ["O", 0.9541, 0.5977, 0.799], ["Ta", 0.7066, 0.7913, 0.9436], ["O", 0.8538, 0.4066, 0.7738], ["O", 0.2096, 0.343, 0.6235], ["N", 0.0654, 0.0356, 0.8109], ["N", 0.1507, 0.9238, 0.7375], ["O", 0.7608, 0.9315, 0.8413], ["O", 0.8415, 0.6866, 0.6276], ["Nb", 0.9408, 0.76, 0.7697], ["O", 0.0748, 0.534, 0.4955], ["O", 0.9172, 0.1949, 0.7596], ["O", 0.6103, 0.1867, 0.632], ["O", 0.9744, 0.2555, 0.9396], ["Nb", 0.5899, 0.4715, 0.8448], ["N", 0.7008, 0.1467, 0.8004], ["Nb", 0.5692, 0.227, 0.8238], ["O", 0.4717, 0.3671, 0.8167], ["O", 0.7083, 0.2733, 0.741], ["O", 0.2239, 0.3313, 0.9458], ["O", 0.947, 0.8247, 0.8214], ["O", 0.0328, 0.9285, 0.5126], ["O", 0.3458, 0.1162, 0.9369], ["Nb", 0.706, 0.1841, 0.59], ["Ta", 0.8498, 0.94, 0.6997], ["O", 0.0757, 0.5565, 0.5809], ["N", 0.1034, 0.7059, 0.7693], ["N", 0.8258, 0.8336, 0.9762], ["O", 0.6753, 0.8289, 0.6084], ["O", 0.3979, 0.8447, 0.4801], ["N", 0.9087, 0.2484, 0.8459], ["Ta", 0.1188, 0.5797, 0.8089], ["O", 0.0535, 0.9399, 0.5974], ["N", 0.1217, 0.1561, 0.8881], ["Nb", 0.986, 0.2214, 0.5139], ["Nb", 0.1034, 0.8413, 0.5475], ["O", 0.3003, 0.6015, 0.9383], ["O", 0.5814, 0.3158, 0.8822], ["O", 0.2756, 0.5493, 0.7968], ["Ta", 0.7979, 0.5515, 0.7916], ["O", 0.5088, 0.5654, 0.8106], ["Nb", 0.3897, 0.632, 0.687], ["O", 0.4059, 0.0692, 0.6043], ["O", 0.2399, 0.9417, 0.5516], ["O", 0.8235, 0.9189, 0.4738], ["Ta", 0.8927, 0.8773, 0.8696], ["Ta", 0.5161, 0.7688, 0.5052], ["O", 0.2948, 0.5811, 0.6292], ["Nb", 0.9113, 0.653, 0.6753], ["O", 0.9613, 0.0592, 0.701], ["O", 0.9034, 0.3344, 0.4799], ["N", 0.5513, 0.6868, 0.9572], ["O", 0.4994, 0.176, 0.779], ["O", 0.6813, 0.3453, 0.8185], ["O", 0.1176, 0.1668, 0.7385], ["O", 0.503, 0.7257, 0.665], ["O", 0.5616, 0.4921, 0.5131], ["O", 0.6549, 0.0846, 0.5535], ["O", 0.7989, 0.7044, 0.7731], ["Ta", 0.2091, 0.1858, 0.9352], ["Ta", 0.4765, 0.008, 0.9413], ["O", 0.2994, 0.012, 0.8398], ["O", 0.6033, 0.9798, 0.7676], ["Ta", 0.1519, 0.6339, 0.6182], ["O", 0.5087, 0.3946, 0.7371], ["O", 0.6279, 0.5388, 0.6123], ["O", 0.5147, 0.526, 0.8914], ["O", 0.41, 0.9245, 0.9819], ["O", 0.8541, 0.5309, 0.6988], ["O", 0.8636, 0.3123, 0.6899], ["O", 0.597, 0.6824, 0.4682], ["O", 0.1014, 0.4253, 0.7951], ["O", 0.5607, 0.0964, 0.8578], ["O", 0.038, 0.2072, 0.6478], ["Nb", 0.4145, 0.3229, 0.7049], ["Nb", 0.9387, 0.1759, 0.8933], ["Ta", 0.8159, 0.7686, 0.5791], ["N", 0.444, 0.3046, 0.6388], ["O", 0.8407, 0.1439, 0.5091], ["O", 0.6163, 0.9276, 0.9443], ["O", 0.4229, 0.9401, 0.8991], ["O", 0.3184, 0.8235, 0.7915], ["O", 0.7767, 0.1799, 0.9103], ["O", 0.5369, 0.1867, 0.7041], ["Nb", 0.1546, 0.7505, 0.9134], ["N", 0.4408, 0.4334, 0.9706], ["Nb", 0.4487, 0.5614, 0.9397], ["N", 0.6818, 0.3349, 0.5784], ["O", 0.4048, 0.0849, 0.5137], ["O", 0.3851, 0.4667, 0.6744], ["O", 0.1251, 0.6259, 0.8597]]}, "structure_after_r2scan": {"lattice_angstrom": [[12.219, 0.0, 0.0], [0.0, 12.219, 0.0], [0.0, 0.0, 33.562]], "sites_fractional": [["In", 0.9954, 0.9872, 0.4635], ["In", 0.2471, 0.2794, 0.4573], ["In", 0.9781, 0.4711, 0.4502], ["In", 0.2715, 0.7508, 0.4597], ["In", 0.5025, 0.0161, 0.4644], ["In", 0.7798, 0.23, 0.4571], ["In", 0.5385, 0.5276, 0.4515], ["In", 0.7472, 0.7807, 0.4466], ["As", 0.1238, 0.3788, 0.4043], ["As", 0.3713, 0.1353, 0.4172], ["As", 0.1299, 0.8713, 0.4161], ["As", 0.3796, 0.6221, 0.4089], ["As", 0.6428, 0.3681, 0.4157], ["As", 0.8901, 0.1106, 0.407], ["As", 0.6088, 0.8955, 0.4055], ["As", 0.8709, 0.6283, 0.4129], ["In", 0.9996, 0.2464, 0.3626], ["In", 0.2494, 0.0029, 0.3677], ["In", 0.0047, 0.7528, 0.3662], ["In", 0.2531, 0.5037, 0.3623], ["In", 0.5013, 0.2518, 0.3673], ["In", 0.7513, 0.0035, 0.3628], ["In", 0.4999, 0.7518, 0.3632], ["In", 0.7504, 0.5, 0.3647], ["As", 0.125, 0.125, 0.3185], ["As", 0.375, 0.375, 0.3185], ["As", 0.125, 0.625, 0.3185], ["As", 0.375, 0.875, 0.3185], ["As", 0.625, 0.125, 0.3185], ["As", 0.875, 0.375, 0.3185], ["As", 0.625, 0.625, 0.3185], ["As", 0.875, 0.875, 0.3185], ["In", 0.0, 0.0, 0.273], ["In", 0.25, 0.25, 0.273], ["In", 0.0, 0.5, 0.273], ["In", 0.25, 0.75, 0.273], ["In", 0.5, 0.0, 0.273], ["In", 0.75, 0.25, 0.273], ["In", 0.5, 0.5, 0.273], ["In", 0.75, 0.75, 0.273], ["As", 0.125, 0.375, 0.2275], ["As", 0.375, 0.125, 0.2275], ["As", 0.125, 0.875, 0.2275], ["As", 0.375, 0.625, 0.2275], ["As", 0.625, 0.375, 0.2275], ["As", 0.875, 0.125, 0.2275], ["As", 0.625, 0.875, 0.2275], ["As", 0.875, 0.625, 0.2275], ["In", 0.0, 0.25, 0.182], ["In", 0.25, 0.0, 0.182], ["In", 0.0, 0.75, 0.182], ["In", 0.25, 0.5, 0.182], ["In", 0.5, 0.25, 0.182], ["In", 0.75, 0.0, 0.182], ["In", 0.5, 0.75, 0.182], ["In", 0.75, 0.5, 0.182], ["As", 0.125, 0.125, 0.1365], ["As", 0.375, 0.375, 0.1365], ["As", 0.125, 0.625, 0.1365], ["As", 0.375, 0.875, 0.1365], ["As", 0.625, 0.125, 0.1365], ["As", 0.875, 0.375, 0.1365], ["As", 0.625, 0.625, 0.1365], ["As", 0.875, 0.875, 0.1365], ["In", 0.001, 0.9999, 0.0906], ["In", 0.2501, 0.2509, 0.089], ["In", 0.0057, 0.494, 0.0897], ["In", 0.2479, 0.7493, 0.091], ["In", 0.4921, 0.0107, 0.0911], ["In", 0.7486, 0.2518, 0.0914], ["In", 0.4904, 0.5096, 0.091], ["In", 0.7593, 0.7383, 0.091], ["As", 0.1349, 0.3817, 0.0387], ["As", 0.3674, 0.1244, 0.0403], ["As", 0.1141, 0.8635, 0.0438], ["As", 0.3576, 0.6219, 0.0417], ["As", 0.6169, 0.3767, 0.0486], ["As", 0.875, 0.1263, 0.042], ["As", 0.6263, 0.8753, 0.0527], ["As", 0.8759, 0.6061, 0.0418], ["In", 0.0248, 0.2294, 0.0005], ["In", 0.2509, 0.9619, 0.9959], ["In", 0.989, 0.7402, 0.996], ["In", 0.2677, 0.4775, 0.9821], ["In", 0.4779, 0.2824, 0.9995], ["In", 0.7723, 0.9656, 0.0074], ["In", 0.4912, 0.7642, 0.0087], ["In", 0.7227, 0.5012, 0.9987], ["Nb", 0.3985, 0.5032, 0.5289], ["N", 0.7564, 0.5403, 0.8406], ["Ta", 0.9612, 0.0028, 0.583], ["Ta", 0.7846, 0.4022, 0.7173], ["O", 0.2233, 0.8521, 0.9449], ["Nb", 0.8525, 0.249, 0.7969], ["O", 0.823, 0.9312, 0.5596], ["O", 0.5379, 0.9693, 0.6695], ["N", 0.6137, 0.8986, 0.5087], ["Nb", 0.4362, 0.4765, 0.7803], ["Ta", 0.1954, 0.3041, 0.7615], ["Nb", 0.6208, 0.8407, 0.6623], ["Nb", 0.672, 0.1138, 0.7426], ["O", 0.2987, 0.7324, 0.7], ["Nb", 0.6525, 0.9709, 0.823], ["O", 0.1518, 0.1106, 0.9793], ["O", 0.7409, 0.845, 0.6943], ["O", 0.0504, 0.8025, 0.8945], ["O", 0.4669, 0.4328, 0.5814], ["O", 0.2044, 0.7491, 0.5933], ["O", 0.3838, 0.6359, 0.5021], ["O", 0.2459, 0.2157, 0.8067], ["O", 0.2565, 0.1929, 0.5673], ["O", 0.8665, 0.1208, 0.6066], ["Ta", 0.487, 0.1205, 0.6559], ["Nb", 0.0637, 0.0222, 0.7575], ["O", 0.6908, 0.3982, 0.6723], ["O", 0.1045, 0.3408, 0.716], ["Nb", 0.3952, 0.8599, 0.8459], ["O", 0.9317, 0.9252, 0.7551], ["N", 0.3341, 0.3549, 0.7443], ["O", 0.3751, 0.1652, 0.689], ["N", 0.7657, 0.6808, 0.5495], ["O", 0.3598, 0.4062, 0.4909], ["O", 0.0898, 0.6155, 0.6549], ["O", 0.1018, 0.6635, 0.9562], ["O", 0.9808, 0.7839, 0.5725], ["N", 0.5253, 0.7031, 0.558], ["N", 0.9579, 0.7759, 0.7052], ["Nb", 0.6138, 0.3903, 0.6225], ["N", 0.4384, 0.5913, 0.74], ["Nb", 0.125, 0.463, 0.537], ["O", 0.0752, 0.142, 0.4785], ["Ta", 0.7339, 0.9997, 0.5113], ["O", 0.5764, 0.1569, 0.9542], ["N", 0.679, 0.6406, 0.9623], ["O", 0.7302, 0.3597, 0.9595], ["Ta", 0.3417, 0.0693, 0.5597], ["O", 0.815, 0.7747, 0.897], ["Nb", 0.0172, 0.22, 0.7001], ["Ta", 0.2025, 0.0973, 0.8375], ["Ta", 0.6862, 0.247, 0.928], ["O", 0.1435, 0.3253, 0.504], ["Nb", 0.117, 0.2404, 0.5948], ["N", 0.0402, 0.3462, 0.5655], ["O", 0.1695, 0.7688, 0.5098], ["O", 0.8945, 0.9249, 0.6374], ["O", 0.6674, 0.0963, 0.4727], ["O", 0.7751, 0.0484, 0.7088], ["N", 0.2648, 0.503, 0.5655], ["O", 0.7288, 0.516, 0.7505], ["O", 0.3205, 0.7633, 0.8782], ["N", 0.5497, 0.8632, 0.8364], ["O", 0.9483, 0.0055, 0.8909], ["N", 0.0367, 0.1369, 0.5635], ["Nb", 0.6346, 0.5993, 0.5582], ["Nb", 0.2469, 0.7819, 0.7516], ["Nb", 0.361, 0.4153, 0.6237], ["O", 0.987, 0.5737, 0.8061], ["Ta", 0.7249, 0.7854, 0.943], ["O", 0.8848, 0.3984, 0.7735], ["O", 0.2366, 0.337, 0.627], ["N", 0.0811, 0.038, 0.8127], ["N", 0.1618, 0.9053, 0.7453], ["O", 0.7886, 0.9223, 0.8411], ["O", 0.8536, 0.6836, 0.6317], ["Nb", 0.9799, 0.7658, 0.7671], ["O", 0.0792, 0.5406, 0.4936], ["O", 0.9467, 0.1835, 0.7593], ["O", 0.6404, 0.1449, 0.6358], ["O", 0.0069, 0.2458, 0.9389], ["Nb", 0.6238, 0.464, 0.846], ["N", 0.7332, 0.1352, 0.799], ["Nb", 0.597, 0.2218, 0.8227], ["O", 0.5005, 0.3568, 0.8211], ["O", 0.7389, 0.2698, 0.741], ["O", 0.2432, 0.3268, 0.9477], ["O", 0.9797, 0.8226, 0.8205], ["O", 0.0252, 0.948, 0.5285], ["O", 0.3599, 0.1111, 0.9396], ["Nb", 0.7286, 0.1703, 0.5934], ["Ta", 0.8842, 0.9309, 0.6932], ["O", 0.062, 0.561, 0.5767], ["N", 0.1322, 0.6867, 0.771], ["N", 0.8391, 0.8285, 0.9772], ["O", 0.6865, 0.8293, 0.6137], ["O", 0.4011, 0.8531, 0.4808], ["N", 0.9289, 0.2379, 0.8468], ["Ta", 0.1466, 0.5651, 0.8122], ["O", 0.0896, 0.9515, 0.6028], ["N", 0.1449, 0.1469, 0.888], ["Nb", 0.0012, 0.227, 0.5152], ["Nb", 0.1272, 0.8461, 0.5531], ["O", 0.3126, 0.6037, 0.9358], ["O", 0.6229, 0.3108, 0.8837], ["O", 0.3055, 0.5331, 0.803], ["Ta", 0.8358, 0.5448, 0.7925], ["O", 0.5439, 0.5542, 0.8106], ["Nb", 0.4112, 0.6274, 0.6894], ["O", 0.4237, 0.0642, 0.6073], ["O", 0.2579, 0.9455, 0.5521], ["O", 0.8326, 0.9142, 0.4764], ["Ta", 0.9207, 0.8659, 0.8697], ["Ta", 0.5173, 0.7752, 0.5064], ["O", 0.3122, 0.5682, 0.6391], ["Nb", 0.9459, 0.647, 0.6731], ["O", 0.9922, 0.0498, 0.6984], ["O", 0.91, 0.337, 0.4828], ["N", 0.5679, 0.6829, 0.9568], ["O", 0.5297, 0.1703, 0.7787], ["O", 0.7103, 0.3372, 0.8176], ["O", 0.1445, 0.1545, 0.7386], ["O", 0.5323, 0.716, 0.6722], ["O", 0.5642, 0.5023, 0.5168], ["O", 0.6655, 0.0902, 0.5537], ["O", 0.8463, 0.696, 0.772], ["Ta", 0.2233, 0.1819, 0.9369], ["Ta", 0.4948, 0.0052, 0.9424], ["O", 0.3177, 0.996, 0.8397], ["O", 0.6316, 0.9743, 0.7658], ["Ta", 0.1797, 0.6097, 0.6083], ["O", 0.5403, 0.3898, 0.7417], ["O", 0.6339, 0.5426, 0.6111], ["O", 0.5436, 0.5212, 0.8916], ["O", 0.4277, 0.9216, 0.9826], ["O", 0.8923, 0.5268, 0.6997], ["O", 0.8973, 0.3063, 0.6916], ["O", 0.6059, 0.6859, 0.4726], ["O", 0.1346, 0.4101, 0.7955], ["O", 0.5908, 0.0913, 0.8564], ["O", 0.063, 0.2069, 0.6466], ["Nb", 0.4533, 0.3146, 0.7073], ["Nb", 0.9666, 0.1642, 0.8933], ["Ta", 0.8293, 0.7792, 0.5852], ["N", 0.4777, 0.2958, 0.6417], ["O", 0.8604, 0.1378, 0.5108], ["O", 0.6355, 0.9243, 0.9465], ["O", 0.4471, 0.9399, 0.899], ["O", 0.3448, 0.8094, 0.7934], ["O", 0.8077, 0.1659, 0.9155], ["O", 0.5692, 0.1849, 0.705], ["Nb", 0.1806, 0.7336, 0.9155], ["N", 0.4542, 0.44, 0.9695], ["Nb", 0.4632, 0.5625, 0.9364], ["N", 0.7036, 0.3256, 0.586], ["O", 0.4279, 0.087, 0.5163], ["O", 0.4304, 0.4611, 0.6768], ["O", 0.1566, 0.6161, 0.8628]]}, "definitions": "The barrier for holes is the channel's valence edge less the insulator's, and that for electrons is the insulator's conduction edge less the channel's. By our own rule, the glass's valence edge passes over one filled level for every 20 anions, which in oxides usually puts it 0.2 to 0.7 eV under the highest, and with nitrogen can put it further. Its conduction edge passes over up to as many empty levels that are spread over fewer than ten atoms.", "run_times": ["r²SCAN and HSE06 on the channel's crystal in our DFT code (8 atoms): 52 s on 16 vCPUs (AMD EPYC).", "melt, quench and vibrations of the glass with PET-MAD, 6 runs (98 atoms): 921 to 2,043 s each on 4 vCPUs (AMD EPYC, Intel Xeon).", "r²SCAN relaxation of the glass in our DFT code, 6 runs (98 atoms): 343 to 698 s each on 16 vCPUs (AMD EPYC, Intel Xeon).", "levels of the glass in our DFT code, once with HSE06 and twice with dielectric-dependent PBE0, 6 runs (98 atoms): 243 to 594 s each on 16 vCPUs (AMD EPYC, Intel Xeon).", "melt and quench of the insulator on the channel with PET-MAD, 10 runs (246 atoms): 672 to 1,440 s each on 16 vCPUs (AMD EPYC, Intel Xeon).", "r²SCAN relaxation of the stack in our DFT code, 10 runs (246 atoms): 361 to 1,304 s each on 16 vCPUs (AMD EPYC, Intel Xeon)."]}